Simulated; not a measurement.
{"formula": "Ba2GeAs2", "space_group": "P2_1/c", "property": "refractive index and optical absorption", "method": {"name": "r²SCAN+rVV10 by independent particles, moved to HSE06's gap, without excitons, local fields, phonons or spin–orbit coupling", "program": "dft", "known_error": "In our tests on 54 crystals with direct gaps over 1.2 eV, it missed the refractive index measured below the gap by 3% on average, while Abbe numbers were about a quarter too high, and absorption near the edge was often only half the measured."}, "notes": ["Coordinates of k are in the reciprocal axes of the conventional cell."], "caution": "The crystal's structure or ground state is in some doubt; see the notes after the results.", "values": {"refractive_index_at_long_wavelengths": 3.25, "electronic_permittivity": 10.6, "refractive_index_at_589_nm": 3.71, "refractive_index_at_589_nm_by_polarisation": {"perpendicular to the bc plane": 3.29, "along b": 3.48, "along c": 4.29}, "birefringence_at_long_wavelengths": 0.337, "birefringence_at_589_nm": 1.006, "abbe_number": null, "onset_of_direct_absorption_at_1_per_μm_eV": 1.21, "onset_above_band_gap_eV": 0.29, "onset_of_direct_absorption_at_10_per_μm_eV": 1.6, "direct_absorption_at_589_nm_per_μm": 20, "efficiency_of_an_ideal_solar_cell_0.5_μm_thick_by_direct_absorption_percent": 22.9}, "structure": {"cell": {"a": 8.743, "b": 9.69, "c": 7.662, "beta": 106.04}, "sites": [["Ba", "4e", 0.0034, 0.1418, 0.2577], ["Ba", "4e", 0.4824, 0.6625, 0.1022], ["Ge", "4e", 0.3604, 0.0318, 0.9756], ["As", "4e", 0.2363, 0.6003, 0.6637], ["As", "4e", 0.2436, 0.099, 0.6671]], "relaxed_in": "r²SCAN+rVV10", "starting_structure": "a calculated one from the Materials Project"}, "ground_state": {"method": "r²SCAN+rVV10", "program": "dft", "energy_above_hull_meV_per_atom": 0, "magnetic_order": "none"}, "notes_on_the_results": {"notes": ["Every transition is moved up by 0.26 eV, which makes the least direct gap 1.17 eV, as in HSE06. The band gap in HSE06 is 0.92 eV, and without phonons nothing is absorbed between the two.", "The transition across r²SCAN+rVV10's least direct gap, at a point near k = (0.13, 0, −0.28), is weak: its Kane energy 2|p|²/m is 0.30 eV, as a mean over polarisations. The first transition at that point whose mean Kane energy is 1 eV or more lies 0.79 eV higher.", "Some polarisation reaches 1 per μm at 1.17 eV, and at 1.46 eV all of them do, a spread of 0.29 eV. The first polarisation lies nearly perpendicular to the bc plane and the last along c, 84° apart.", "Up to 8 eV, the mean ε₂, smoothed, has peaks of 10 at 2.4 eV and 11 at 4.6 eV.", "Light of 589 nm lies above the direct gap, so the index there is the real part of a complex one, which we haven't tested and which can change fast with the wavelength. The mean index doesn't rise from 656 nm to 486, where it is 3.80 and 3.30, so it has no Abbe number.", "Sunlight (AM1.5G) offers 52.1 mA/cm² above the band gap of 0.92 eV, of which a film 500 nm thick on a mirror, with no reflection at its front, absorbs 39.7 by direct transitions. With only the radiative loss of a perfect absorber with that gap, a film's efficiency would be 22.9%.", "The onsets share the error of HSE06's gap. In our tests on 27 semiconductors to which it gave under 1 eV, HSE06 missed the measured gap by 0.2 eV on average.", "The remaining notes are on the crystal's structure and ground state.", "At its size, the gap in r²SCAN+rVV10 is typically 20 to 40% too narrow, by our tests, and can be under half the real one."]}, "run_times": {"this_property": ["HSE06 single point with band energies (20 atoms, 24 k-points, bands at 2 k-points): 41 s on 32 vCPUs (AMD EPYC).", "r²SCAN+rVV10 single point with independent-particle optics, 2 runs (20 atoms, 60 k-points): 36 s (1 k-point for the optics, 72 empty bands) and 17 min (149 empty bands) on 16 vCPUs (AMD EPYC).", "Together these used 4.9 vCPU-hours."]}}